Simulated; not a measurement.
{"formula": "Li2CdHfF8", "space_group": "I-4", "property": "orbital make-up of the electronic states", "method": {"name": "r²SCAN, with Löwdin's projections of the states", "program": "our DFT code", "known_error": "In our tests on 61 crystals, our DFT code and VASP agreed within 0.05 eV on a centre and 1 point on a share nine times in ten, but another choice of orbitals often changes a share by 10 to 60% of itself, and typically moves a centre by 0.1 eV, or by 0.3 for an early metal's d and 0.7 for a metal's p."}, "notes": ["Our DFT code projects the states on free atoms' orbitals, made orthogonal by Löwdin's method, and our own script averages over energy, so counts and shares are approximate.", "A shell's centre is the mean energy of the middle 80% of its filled states, over all its element's atoms, and its marks are the means around their 10% and 90% points. Its count includes its share of the bonds, so a formally empty shell has one too.", "What a shell has below the lowest energy that is counted, as in the 2s bands of N, O and F, is left out, so its count can be short.", "In our tests against measurement (in arXiv:1505.05245 and arXiv:2007.11150), r²SCAN put the d states of Zn and Cd 1.6 to 3.2 eV too high.", "Energies are from the valence-band top, and states are counted down to −12 eV, or −17 for Cd 4d. A shell may have gaps between its marks, so its centre is a mean and needn't be a level. Weight in a distant band can pull a mark far out, and the centre too.", "The shares of the highest filled and the lowest empty state are means over any states that are degenerate with them. Those within 0.3 eV can differ, since a flatter band nearby can outweigh that state.", "These states are calculated without spin–orbit coupling, which would split Hf 5d.", "The remaining notes are on the crystal's structure and ground state.", "The gap of a halide in r²SCAN is typically 25 to 35% too narrow, by our tests."], "caution": "Some of these results are doubtful; see the notes after them.", "values": {"filled_shells": {"Cd 4d": {"electrons_per_atom": 10.0, "centre_eV": -4.23, "lower_mark_eV": -4.7, "upper_mark_eV": -1.6}, "Hf 5d": {"electrons_per_atom": 1.4, "centre_eV": -2.78, "lower_mark_eV": -4.0, "upper_mark_eV": -1.6}, "F 2p": {"electrons_per_atom": 5.7, "centre_eV": -1.55, "lower_mark_eV": -3.4, "upper_mark_eV": -0.2}}, "shares_within_0.3_eV_of_the_valence_band_top_percent": {"F 2p": 94, "Cd 4d": 6, "the rest": 1}, "shares_within_0.3_eV_of_the_conduction_band_bottom_percent": {"F 2p": 8, "Hf 5d": 3, "the rest": 89}, "shares_of_the_highest_filled_state_percent": {"F 2p": 92, "Cd 4d": 7}, "shares_of_the_lowest_empty_state_percent": {"F 2p": 6, "Hf 5d": 1, "the rest": 93}}, "structure": {"cell": {"a": 5.076, "c": 10.473}, "sites": [["Li", "2a", 0, 0, 0], ["Li", "2c", 0, 0.5, 0.25], ["Cd", "2b", 0, 0, 0.5], ["Hf", "2d", 0, 0.5, 0.75], ["F", "8g", 0.1503, 0.2881, 0.9117], ["F", "8g", 0.1859, 0.784, 0.3205]], "relaxed_in": "r²SCAN", "starting_structure": "a calculated one, made by putting other elements into a structure from the Materials Project or the Crystallography Open Database and relaxing it with the learned potential PET-OMat"}, "ground_state": {"method": "r²SCAN", "program": "our DFT code", "energy_above_hull_meV_per_atom": 0, "magnetic_order": "none"}, "notes_on_the_results": {"notes": ["The rest of the states lies in shells that aren't named, such as most elements' outer s, or in no orbital, as between the atoms. At the conduction-band bottom it is so large that the named shells are a poor description. Most metals' empty p shells aren't projected on, so their neighbours' counts and shares take in part of that weight."]}, "run_times": {"this_property": ["Our DFT code, r²SCAN single point with density of states (12 atoms, 6×6×6 k-mesh, 12×12×12 k-mesh for the density of states): 26 s on 16 vCPUs (Intel Xeon)."]}}